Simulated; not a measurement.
{"formula": "Na4FeO3", "space_group": "Cc", "property": "altermagnetism and spin splitting", "method": {"name": "r²SCAN+U (U = 2.5 eV on Fe)", "program": "dft", "known_error": "Its classing of a given order agreed with a second analysis for all 137 antiferromagnets in our tests, so it is as sure as the calculated order and structure."}, "notes": ["These values belong to the calculated collinear order, which may well not be the real one, and another order would have others.", "The remaining notes are on the crystal's structure and ground state.", "In our tests on oxides, the gap in r²SCAN with a U missed measured ones by 0.5 eV on average, and was about as often too wide as too narrow.", "r²SCAN+U can choose the wrong magnetic order, or give one to a crystal that really has none."], "caution": "Some of these results are doubtful; see the notes after them.", "values": {"is_altermagnet": false, "largest_spin_moment_within_a_sphere_μB": 3.27, "best_other_order_less_best_altermagnet_meV_per_magnetic_atom": -0.5}, "structure": {"cell": {"a": 10.924, "b": 5.774, "c": 8.154, "beta": 113.62}, "sites": [["Na", "4a", 0, 0.1558, 0], ["Na", "4a", 0.0754, 0.2884, 0.6844], ["Na", "4a", 0.174, 0.1604, 0.4002], ["Na", "4a", 0.2698, 0.3377, 0.086], ["Fe", "4a", 0.4032, 0.148, 0.7851], ["O", "4a", 0.0673, 0.4989, 0.9254], ["O", "4a", 0.2331, 0.0105, 0.6881], ["O", "4a", 0.4468, 0.4499, 0.7367]], "relaxed_in": "r²SCAN+U (U = 2.5 eV on Fe)", "starting_structure": "a calculated one from the Materials Project"}, "ground_state": {"method": "r²SCAN+U", "program": "dft", "energy_above_hull_meV_per_atom": 0, "magnetic_order": "antiferromagnetic"}, "notes_on_the_results": {"notes": ["In the calculated order, spins are opposed in all of the Fe–Fe pairs at 4.42 Å and in half at 5.48 Å. The real crystal's pattern can be another.", "It isn't an altermagnet, since a translation takes one spin's atoms to the other's, which makes the two spins' bands the same at every k-point. Of the orders that were searched, the best altermagnet lies within 0.5 meV per Fe of it, which is too close to rank. That compares the best order of each sort on the structure and k-points of the search's rougher runs, and so leaves out what each gains by relaxing.", "The remaining notes are on the crystal's structure and ground state.", "The lowest calculated mixture of competing phases rests on the fitted energy of Fe, with which that metal's compounds are usually off by 0.1 eV for each of its atoms, and seldom by over 0.3. Alloys and other metal-rich compounds of Fe are left out in r²SCAN+U, and one of them might lower the mixture."]}}